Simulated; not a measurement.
{"formula": "GaCrWO6", "space_group": "P4_2nm", "property": "refractive index and optical absorption", "method": {"name": "r²SCAN+U by independent particles, moved to HSE06's gap, without excitons, local fields, phonons or spin–orbit coupling", "program": "dft", "known_error": "We have no test on magnets, and in our tests on 54 other crystals with direct gaps over 1.2 eV, it missed the refractive index measured below the gap by 3% on average."}, "notes": ["In a magnet one shift for all transitions is crude, and those within an ion's own shell, which colour many such crystals, are missing. If p, d or f levels of W form a band edge, spin–orbit coupling mixes them, which can brighten a weak or forbidden transition, though not one that parity forbids, and can shrink the spread between polarisations.", "The onsets share the error of HSE06's gap. In our tests on 44 magnetic insulators of 3d metals, HSE06 missed the measured gap, mostly an edge of absorption, by 0.7 eV on average, and was usually too wide.", "The remaining notes are on the crystal's structure and ground state.", "In our tests on oxides, the gap in r²SCAN with a U missed measured ones by 0.5 eV on average, and was about as often too wide as too narrow.", "r²SCAN+U can choose the wrong magnetic order, or give one to a crystal that really has none."], "structure": {"cell": {"a": 4.581, "c": 8.903}, "sites": [["Ga", "2a", 0, 0, 0], ["Cr", "2a", 0, 0, 0.3296], ["W", "2a", 0, 0, 0.6637], ["O", "4c", 0.1945, 0.1945, 0.8259], ["O", "4c", 0.1959, 0.1959, 0.5044], ["O", "4c", 0.2007, 0.2007, 0.1639]], "relaxed_in": "r²SCAN+U (U = 1 eV on Cr and 3 eV on W)", "starting_structure": "a calculated one from the Alexandria database"}, "values": {"refractive_index_at_long_wavelengths": 2.29, "electronic_permittivity": 5.25, "refractive_index_at_589_nm": 2.39, "refractive_index_at_589_nm_by_polarisation": {"across c": 2.35, "along c": 2.47}, "birefringence_at_long_wavelengths": 0.112, "birefringence_at_589_nm": 0.114, "abbe_number": 17, "onset_of_direct_absorption_at_1_per_μm_eV": 3.25, "onset_above_band_gap_eV": 0.21, "onset_of_direct_absorption_at_10_per_μm_eV": 4.0, "direct_absorption_at_589_nm_per_μm": 0, "efficiency_of_an_ideal_solar_cell_0.5_μm_thick_by_direct_absorption_percent": 2.8}, "ground_state": {"method": "r²SCAN+U", "program": "dft", "energy_above_hull_meV_per_atom": 17, "magnetic_order": "antiferromagnetic"}, "notes_on_the_results": {"notes": ["Every transition is moved up by 0.97 eV, which makes the least direct gap 3.04 eV, as in HSE06. That is also its band gap.", "The transition across r²SCAN+U's least direct gap is forbidden or nearly so: its Kane energy 2|p|²/m is under 0.01 eV. The first transition at that point whose mean Kane energy is 1 eV or more lies 2.28 eV higher.", "Some polarisation reaches 1 per μm at 3.12 eV, and at 3.35 eV all of them do, a spread of 0.23 eV. By axis, it is first reached at 3.12 eV across c and 3.35 eV along c. In between, the strongest absorption falls back to 0.87 per μm, at 3.20 eV.", "Up to 10 eV, the mean ε₂, smoothed, has peaks of 4.0 at 4.3 eV and 9.4 at 5.6 eV.", "Sunlight (AM1.5G) offers 1.7 mA/cm² above the band gap of 3.04 eV, of which a film 500 nm thick on a mirror, with no reflection at its front, absorbs 1.1. With only the radiative loss of a perfect absorber with that gap, a film's efficiency would be 2.8%."]}, "run_times": {"this_property": ["HSE06 single point with band energies (36 atoms, 32 k-points, bands at 3 k-points, spin-polarised): 1.8 min on 32 vCPUs (AMD EPYC).", "r²SCAN+U single point with independent-particle optics, 2 runs (36 atoms, 128 k-points, spin-polarised): 70 s (1 k-point for the optics, 88 empty bands) and 28 min (130 empty bands) on 16 vCPUs (AMD EPYC).", "Together these used 8.7 vCPU-hours."]}}